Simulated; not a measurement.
{"formula": "TiSi", "space_group": "Pnma", "property": "relaxed structure and ground state", "method": {"name": "RPBE", "program": "dft", "in_general": "The crystal is relaxed with density functional theory in a plane-wave PAW code, using RPBE, a GGA functional, with spin. DFT starts from a learned potential's guess (PET-MAD or PET-OMat) where that lies near the starting structure, and from the starting structure too where the guess goes far. A few collinear magnetic orders are tried wherever a moment survives, and the relaxation keeps the starting symmetry unless such an order lowers it. All this is at 0 K, for perfectly ordered crystals, without zero-point energy, spin–orbit coupling, a Hubbard U or long-range dispersion forces."}, "values": {"volume_Å3_per_atom": 15.23, "density_g_per_cm3": 4.14, "formation_energy_eV_per_atom": -0.739, "band_gap_eV": 0.0, "magnetic_order": "none"}, "structure": {"cell": {"a": 6.586, "b": 3.67, "c": 5.041}, "sites": [["Ti", "4c", 0.1762, 0.25, 0.1285], ["Si", "4c", 0.0441, 0.25, 0.6455]], "relaxed_in": "RPBE", "starting_structure": "a calculated one from the Materials Project", "before_relaxation": {"space_group": "Pnma", "cell": {"a": 6.512, "b": 3.632, "c": 4.993}, "sites": [["Ti", "4c", 0.1757, 0.25, 0.1282], ["Si", "4c", 0.0439, 0.25, 0.6446]]}}, "notes_on_the_results": {"notes": ["Relaxed TiSi: space group Pnma, 8 atoms in the primitive cell, 15.23 Å³ per atom, 4.14 g/cm³", "Neighbours: Ti has 7 Si at 2.59 to 2.79 Å and 6 Ti (2 at 3.23 and 4 at 3.27 Å). Si has 2 Si at 2.42 Å and 7 Ti at 2.59 to 2.79 Å.", "Formation energy: −0.739 eV per atom, from hcp Ti (space group P6_3/mmc) and Si (space group Fd-3m).", "Magnetism: no moments. No lower state came from starting with parallel spins.", "Band gap (RPBE): none, as the valence and conduction bands overlap, by at least 0.40 eV. The density of states at the Fermi level, averaged over about 0.1 eV, is 0.28 per eV per atom."]}, "run_times": {"this_calculation": ["RPBE single point, 5 runs (8 atoms): from 5 s (280 k-points, light settings) to 12 s (280 k-points, spin-polarised, light settings) on 4 vCPUs (Intel Xeon), summing to 46 s.", "RPBE relaxation (8 atoms, 320 k-points, 6 steps): 18 s on 4 vCPUs (Intel Xeon).", "RPBE relaxation (8 atoms, 700 k-points, 4 steps): 12 s on 16 vCPUs (AMD EPYC).", "RPBE single point with band energies, 3 runs (8 atoms, 360 k-points): from 12 s (bands at 30 k-points) to 21 s (bands at 310 k-points) on 4 vCPUs (Intel Xeon), summing to 46 s.", "RPBE single point with band energies (8 atoms, 360 k-points, bands at 970 k-points): 17 s on 16 vCPUs (Intel Xeon).", "Together these used 15 vCPU-minutes."]}}